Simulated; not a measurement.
{"step": "CCHCHCHCHC* → CHCHCHC* + CHC*", "face": "Mo(110)", "about": "Part of a network of reactions for the thermal atomic layer deposition of Mo on itself. The slab was cut from the crystal at rev-vdW-DF2's lattice (a = 3.149 Å), and is 6.7 Å thick, with its lowest 50% of atoms held. In rev-vdW-DF2's tests of this slab with Cl, CO and an adatom, a finer k-mesh than the energies' moved an energy of adsorption by up to 0.03 eV (1.5%), a wider cell (where the site was the same) by 0.02 eV (0.8%), and more held layers by 0.02 eV (0.9%), where the percentages are of those energies' mean size. ", "method": "Plane-wave PAW DFT in our DFT code. rev-vdW-DF2 made the structures and vibrations, from starts that learned potentials proposed, and r²SCAN+rVV10, optB88-vdW and RPBE are single points on those structures. optB88-vdW is close kin to rev-vdW-DF2, so their agreement shows little, and RPBE has no dispersion, so it binds large fragments too weakly. A star marks what is adsorbed. Each fragment is alone in its cell on a clean face, where a film that grows is crowded and rough. Energies are electronic, with no zero-point energy unless they say so. The slab is Mo64, with its lowest 32 atoms held, in a cell of 1.12 nm² by 22.5 Å, with a dipole correction. Its k-mesh is 2×2 shifted for structures and 3×3 for energies, which are extrapolated from a Gaussian smearing of 0.2 eV. Each energy had a search for lower electronic states. rev-vdW-DF2's also tested for a magnet, and the other methods have spin only where it found one. Wavenumbers are with the slab held still, so by the reduced mass the stretch of a bond to one of its atoms is too low, by up to about half where that atom is much the lighter. Reactants and products are each at their lowest found, and apart, from runs that aren't among those timed here. Atoms count as bonded within 1.22 times the sum of their covalent radii plus 0.1 Å, and hollows of different stacking aren't told apart.", "search": "The learned potential PET-MAD began 18 scans and 40 guesses with the bonds half made, and refined the lowest, which it also tried at 24 other places. Another learned potential climbed from 32 copies of the lowest tops. DFT tried 2 of the lowest paths, and a lower one may exist. Moves between sites and conformers are taken to be faster than the step. One calculator jumped between all these structures, which is the likely cause of any warning on its trajectory's energy.", "known_errors": ["Against 15 barriers of small molecules on Ru, Rh, Ir and NiAl, derived from measurements (three are those of functionals that match molecular beams, one of them RPBE), the mean absolute error was 0.41 eV (46% of the mean size) in rev-vdW-DF2, 0.50 (55%) in r²SCAN+rVV10, 0.35 (39%) in optB88-vdW and 0.16 (18%) in RPBE. On average rev-vdW-DF2 put the 7 from the gas 0.56 eV (77%) too low, the 5 splittings on the surface 0.29 eV (31%) too low and the 3 recombinations 0.28 eV (22%) too high. In rev-vdW-DF2, 29 differences between them of over 0.2 eV (0.87 on average) were 58% off, and 86% had the right sign. So rev-vdW-DF2 missed our pass mark (0.2 eV and 25%, with differences under 50% off and 85% right in sign). RPBE met it. Trends between faces are barely tested. No measured case had a halogen, a precursor or a large ligand, or was on Mo or a silicide.", "A random 162 steps were searched again on PET-MAD alone, about three times as hard and from another seed. In rev-vdW-DF2 its top was over 0.1 eV lower (about 14% of a typical barrier) in 24, and that much higher in 11. Only 10 of the lower ones were converged saddles that lead to the products, and those were at most 0.5 eV lower.", "As a test of the program alone, VASP made r²SCAN+rVV10 single points on the same structures for 1099 steps of smaller fragments without spin. Its barriers differed from our DFT code's by a mean 0.004 eV (0.6% of their mean size), and by at most 0.03."], "outcome": "The top is a saddle that was converged on DFT's forces, with a negative curvature along its mode. DFT relaxations from its two sides gave the structures before and after it. Those could stop at 0.05 eV/Å, so either may be a shelf and no true minimum.", "top_above_the_reactants_eV": {"rev-vdW-DF2": 0.53, "r²SCAN+rVV10": 0.49, "optB88-vdW": 0.58, "RPBE": 0.58, "range": "0.09 eV, 17% of their mean size (0.09 eV without RPBE)"}, "reaction_energy_eV": {"rev-vdW-DF2": -0.89, "r²SCAN+rVV10": -1.02, "optB88-vdW": -0.87, "RPBE": -0.9, "range": "0.15 eV, 16% of their mean size (0.15 eV without RPBE)", "signs": "agree"}, "rates": {"about": "By transition-state theory, at kT/h over the highest in free energy of the top and the two sides, with no tunnelling, diffusion or count of equivalent paths. Where two fragments meet, a constant is per site, and is to be multiplied by both coverages. The adsorbate's atoms vibrate harmonically on a rigid slab, with imaginary modes and those under 50 cm⁻¹ raised to that, which understates the entropy of what is loosely bound.", "°C": [200, 300, 400], "forward": {"rev-vdW-DF2_zero_point_change_to_the_top_eV": -0.09, "rev-vdW-DF2_prefactor_over_the_top_at_300_°C_per_s": "8.4e+12", "log10_rate_constant_per_s": {"rev-vdW-DF2": [8.2, 9.1, 9.7], "r²SCAN+rVV10": [8.6, 9.4, 10.0], "optB88-vdW": [7.6, 8.6, 9.3], "RPBE": [7.6, 8.6, 9.3], "range": [1.0, 0.8, 0.7], "range_without_RPBE": [1.0, 0.8, 0.7]}}, "backward": {"rev-vdW-DF2_zero_point_change_to_the_top_eV": 0.0, "rev-vdW-DF2_prefactor_over_the_top_at_300_°C_per_s": "6.4e+12", "log10_rate_constant_per_s": {"rev-vdW-DF2": [-2.3, 0.4, 2.2], "r²SCAN+rVV10": [-3.2, -0.4, 1.6], "optB88-vdW": [-2.7, 0.0, 1.9], "RPBE": [-3.0, -0.2, 1.8], "range": [0.9, 0.8, 0.6], "range_without_RPBE": [0.9, 0.8, 0.6]}}}, "in_rev-vdW-DF2": {"apart": {"CCHCHCHCHC*": "C to 4 Mo; C to 1 Mo (×3); C to 2 Mo; H to 1 Mo; C to 3 Mo", "CHC*": "C to 3 Mo (×2)", "CHCHCHC*": "C to 3 Mo (×2); C to 1 Mo (×2); H to 1 Mo"}, "along_the_path": {"before": {"eV_against_the_top_on_the_structures_mesh": -0.49, "parting_C6–C8_Å": 1.49, "bonded": "C to 3 Mo (×2); C to 1 Mo; C to 2 Mo (×3)"}, "top": {"eV_against_the_top_on_the_structures_mesh": 0.0, "parting_C6–C8_Å": 1.91, "bonded": "C to 3 Mo (×4); C to 1 Mo; C to 2 Mo"}, "after": {"eV_against_the_top_on_the_structures_mesh": -0.45, "parting_C6–C8_Å": 2.59, "bonded": "C to 4 Mo; C to 1 Mo; C to 2 Mo; C to 3 Mo (×3)"}}, "at_the_top": {"bonds_to_the_slab_Å": {"C1–Mo(s)": [2.01, 2.21, 2.29], "C2–Mo(s)": [2.25], "C4–Mo(s)": [2.4, 2.47], "C6–Mo(s)": [2.3, 2.33, 2.4], "C8–Mo(s)": [2.32, 2.36, 2.49], "C10–Mo(s)": [2.05, 2.14, 2.14]}, "own_bonds_Å": {"C1–C2": 1.42, "C2–C4": 1.45, "C4–C6": 1.52, "C6–C8": 1.91, "C8–C10": 1.42}, "bader_charge_e": -2.72, "bader_charges_e": {"C1": -0.84, "C2": -0.13, "C4": -0.23, "C6": -0.52, "C8": -0.38, "C10": -0.84}, "work_function_eV": {"clean": 4.84, "with_it": 4.42}, "d_band_centre_of_the_bonded_atoms_when_clean_eV": -0.21, "largest_move_of_a_slab_atom_Å": 0.16, "wavenumbers_cm-1": "350i 205 215 276 279 341 364 404 442 457 481 491 528 659 757 763 833 869 920 998 1072 1098 1178 1183 1280 1335 2935 2947 2953 3019", "structure_Å": "C1 0.00 0.00 1.40; C2 -0.62 -0.95 2.25; H3 -0.09 -1.52 3.02; C4 -2.05 -1.16 2.08; H5 -2.49 -1.90 2.76; C6 -2.89 0.04 1.70; H7 -3.09 0.71 2.55; C8 -4.65 -0.68 1.75; H9 -4.61 -1.09 2.77; C10 -5.72 0.15 1.32; Mo(s) -0.65 -1.67 0.11; Mo(s) -1.58 1.05 0.11; Mo(s) 1.16 1.00 0.09; Mo(s) -3.31 -1.59 0.08; Mo(s) -4.28 1.09 0.05; Mo(s) -6.06 -1.54 0.06; Mo(s) -7.07 1.09 0.10"}}, "run_times": ["a search for a fragment's poses with the learned potential PET-MAD (74 atoms): 282 s on 16 vCPUs (AMD EPYC).", "a search for a step's saddles with the learned potential PET-MAD (74 atoms): 341 s on 16 vCPUs (AMD EPYC).", "rev-vdW-DF2 search for a saddle and its ends in our DFT code, with the learned potential PET-MAD choosing the steps (74 atoms): 498 s on 16 vCPUs (AMD EPYC).", "rev-vdW-DF2 relaxation of a slab in our DFT code (64 atoms): 29 s on 16 vCPUs (AMD EPYC).", "rev-vdW-DF2 single point on a slab in our DFT code, with a search for lower electronic states, 3 runs (64 to 74 atoms): 19 to 368 s each on 16 vCPUs (AMD EPYC).", "r²SCAN+rVV10 single point on a slab in our DFT code, with a search for lower electronic states, 2 runs (64 to 74 atoms): 123 to 131 s each on 16 vCPUs (AMD EPYC).", "optB88-vdW single point on a slab in our DFT code, with a search for lower electronic states, 2 runs (64 to 74 atoms): 37 to 51 s each on 16 vCPUs (AMD EPYC).", "RPBE single point on a slab in our DFT code, with a search for lower electronic states, 2 runs (64 to 74 atoms): 32 to 44 s each on 16 vCPUs (AMD EPYC).", "searches for saddles and their ends with a learned potential, and not DFT (74 atoms): 14 s on one shared H100.", "rev-vdW-DF2 force constants of an adsorbate by finite differences in our DFT code, 2 runs (74 atoms): 306 to 378 s each on 16 vCPUs (AMD EPYC)."]}